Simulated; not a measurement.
{"formula": "Ca3MgGa2", "space_group": "P4/mmm", "property": "plasma frequency and Fermi velocity", "method": {"name": "r²SCAN", "program": "The DFT code and BoltzTraP2 26.3.1", "known_error": "In our tests on 28 metals, its plasma frequencies missed the measured ones by 13% in the median and were mostly too high, most of all in the magnets Fe and FeSn, at 1.7 and 2.6 times the measured."}, "notes": ["BoltzTraP2 interpolated the bands from 330 irreducible k-points. The sums over the Fermi surface are at 300 K, without spin–orbit coupling. The plasma frequency is Drude's, unscreened. All electrons are taken to have one mean free path λ, which isn't calculated. Correlations that make electrons heavier are left out."], "values": {"plasma_frequency_eV": 5.03, "rms_fermi_velocity_1e5_m_per_s": 7.01, "resistivity_times_mean_free_path_1e-16_ohm_m2": 14.5, "lowest_plasma_frequency_eV": 4.6, "highest_plasma_frequency_eV": 5.23, "resistivity_times_mean_free_path_along_best_axis_1e-16_ohm_m2": 13.6, "resistivity_times_mean_free_path_along_worst_axis_1e-16_ohm_m2": 16.5}, "structure": {"cell": {"a": 3.672, "c": 11.763}, "sites": [["Ca", "1a", 0, 0, 0], ["Ca", "2g", 0, 0, 0.3057], ["Mg", "1d", 0.5, 0.5, 0.5], ["Ga", "2h", 0.5, 0.5, 0.1584]], "relaxed_in": "r²SCAN", "starting_structure": "a calculated one from the Alexandria database"}, "ground_state": {"method": "r²SCAN", "program": "dft", "energy_above_hull_meV_per_atom": 53, "magnetic_order": "none"}, "notes_on_the_results": {"notes": ["The plasma frequency is 5.23 eV in the ab plane and 4.60 along c, with a root mean square of 5.03. On their own k-mesh, these sums have 0.52 states per eV and atom at the Fermi level.", "The resistivity times λ is 13.6 × 10⁻¹⁶ Ω m² in the ab plane and 16.5 along c, with a harmonic mean of 14.5."]}, "run_times": {"this_property": ["r²SCAN single point with band energies, 2 runs (6 atoms, 288 k-points): 13 s (bands at 60 k-points) and 20 s (bands at 140 k-points) on 4 vCPUs (AMD EPYC).", "r²SCAN single point with band energies, 3 runs (6 atoms, 288 k-points): from 6 s (bands at 330 k-points) to 12 s (bands at 320 k-points) on 16 vCPUs (AMD EPYC), summing to 29 s.", "BoltzTraP2, band interpolation and Boltzmann transport, 3 runs (6 atoms, 6 bands): from 11 s (140 irreducible k-points) to 20 s (330 irreducible k-points) on 4 vCPUs (AMD EPYC), summing to 44 s.", "Together these used 13 vCPU-minutes."]}}